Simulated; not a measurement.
{"formula": "BaIr(PO4)2", "space_group": "C2/m", "property": "a calculation that gave no result", "of": {"calculation": "magnetocrystalline anisotropy", "settings": {"functional": "r2SCAN", "self-consistent": false}}, "method": {"name": "magnetocrystalline anisotropy, for the crystal as relaxed in r²SCAN", "program": "dft"}, "notes": ["The remaining notes are on the crystal's structure and ground state.", "The magnetic orders were compared without spin–orbit coupling, which is strong on Ir, and can change which is lowest.", "r²SCAN can choose the wrong magnetic order, or give one to a crystal that really has none."], "caution": "The crystal's structure or ground state is in some doubt; see the notes after the results.", "structure": {"cell": {"a": 8.044, "b": 5.218, "c": 7.84, "beta": 95.53}, "sites": [["Ba", "2a", 0, 0, 0], ["Ir", "2c", 0, 0, 0.5], ["P", "4i", 0.3734, 0, 0.7016], ["O", "4i", 0.2428, 0, 0.5449], ["O", "4i", 0.3134, 0, 0.8785], ["O", "8j", 0.0158, 0.2572, 0.3115]], "relaxed_in": "r²SCAN", "starting_structure": "a calculated one, made by putting other elements into a structure from the Materials Project or the Crystallography Open Database and relaxing it with the learned potential PET-OMat"}, "ground_state": {"method": "r²SCAN", "program": "dft", "energy_above_hull_meV_per_atom": 32, "magnetic_order": "antiferromagnetic", "kind_of_order_is_decided_in_this_method": false}, "notes_on_the_results": {"notes": ["The anisotropy is not settled, since second variation couldn't be solved, and self-consistent runs alone aren't made for an order of so low a symmetry. The finest k-mesh has 54 points, with a smearing of 0.05 eV.", "The remaining notes are on the crystal's structure and ground state.", "In its magnetic order, a distortion strains the crystal by up to 0.4% and shifts atoms by up to 0.03 Å, which is averaged out in the structure that is given.", "Without a U, the gap in r²SCAN of a compound with moments on an open d shell can be several times too narrow."]}, "run_times": {"this_calculation": ["r²SCAN single point with force-theorem magnetic anisotropy, stopped by an error (24 atoms, 54 k-points, spin-polarised): 64 s on 16 vCPUs (AMD EPYC).", "r²SCAN single point (24 atoms, 54 k-points, spin-polarised): 26 s on 16 vCPUs (AMD EPYC).", "pymatgen, Ewald sums of magnetic dipoles: 1 s on 4 vCPUs (AMD EPYC).", "Together these used 24 vCPU-minutes."]}}